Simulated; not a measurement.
{"material": "amorphous SiO₂/largely crystalline HfO₂ with an oxide layer of 50% Al and 50% In", "family": "dipole layers between amorphous silica and largely crystalline hafnia", "design": {"dopant": "Al", "codopant": "In", "share": 50}, "added_cations_1e14_per_cm2": {"Al": 3.63, "In": 3.63}, "method": "Learned potentials made this structure. NEP89 quenched the two films, and PET-MAD relaxed them, and then, with every mass set to 25 u, melted the middle of the stack at 5000 K, held it at 3200 K for 4.5 ps, cooled it to 1400 K in 9 ps and then to 100 K, and relaxed it. r²SCAN at 500 eV (PAW, Γ point, dipole correction) then relaxed it for up to 12 steps, towards 0.12 eV/Å. Atoms tagged 0 stayed where the potentials put them, and those tagged 2 moved as one body. The undoped stacks' and crystalline oxides' values were calculated beforehand in the DFT code, with the same PAW files. A threshold shift is the vacuum step of a blank, which is the same stack with a layer of HfO₂, less this stack's.", "check_against_measurements": "This method missed its check: for six elements, differences between mean shifts were 0.32 V off, where 0.25 was allowed and predicting no change gives 0.44. That supports a large change's direction, and not its size. The other quantities are unchecked. Measured with Al alone, in other stacks: +40 mV for each 10¹⁴/cm² (Suarez-Segovia et al., IEEE Electron Device Letters), and +0.12 V for 0.56 nm of its oxide (Zheng et al., IEEE Transactions on Electron Devices, 2022). No measured shift was compared for In.", "limits": "There is no silicon channel, gate metal or fixed charge, and the layer was put at the interface by hand. The potentials have no explicit long-range electrostatics. PET-MAD's energies favour large dipoles more than r²SCAN's do, so it probably exaggerates differences between layers. The slab's free faces can set its gap. The melt's height is fixed by an assumed volume for each oxide, which the added thickness mostly repeats.", "note": "This is one small glass. Its step scatters from glass to glass by 0.6 to 1.2 V, depending on the layer, so only the mean of many is a prediction. A state's shares are as the DFT code divides it among the atoms, and another division would give other shares.", "zero_of_the_shifts": "The blank only adds HfO₂ to HfO₂, which should shift nothing, yet its vacuum step lies 0.26 ± 0.05 V from that of the stack with no layer, for an unknown cause. So the zero of these shifts is unsure by about that much, and those from the blank were mostly more negative than the measured ones.", "threshold_shift_of_all_cells_V": {"mean": 0.037, "standard_error": 0.075, "cells": 128, "mean_from_the_stack_with_no_layer": 0.302}, "r2SCAN": {"vacuum_step_hafnia_less_silica_eV": -1.162, "slab_gap_eV": 2.998, "highest_filled_state_shares": {"O": 0.96, "Si": 0.0, "Hf": 0.04, "In": 0.0, "Al": 0.0}, "lowest_empty_state_shares": {"O": 0.54, "Si": 0.03, "Hf": 0.05, "In": 0.36, "Al": 0.02}, "threshold_shift_V": -0.339, "largest_force_left_eV_per_angstrom": 0.442, "dopants": {"Al": {"effective_coordination_number": 4.11, "oxygen_bond_angstrom": 1.783, "share_of_its_oxygens_on_Si": 0.4, "share_of_its_oxygens_on_Hf": 0.53}, "In": {"effective_coordination_number": 4.48, "oxygen_bond_angstrom": 2.123, "share_of_its_oxygens_on_Si": 0.47, "share_of_its_oxygens_on_Hf": 0.53}}, "Si_O_Si_bridges": 38, "oxygens_on_one_Si": 20, "O_O_bonds": 0}, "structure_from_the_learned_potentials": {"cell_angstrom": [10.5, 10.5, 29.0], "elements": "O Si O O O O Si O O O Si O O O Si O O Si O Si O Si O O O Si O Si Si O Si Si O O O O Si O O O O O Si O O O O O Si Si Si Si O O O O O O O O Si O O Si Si Si O O Si O Si O O Hf O Hf Hf Hf Hf O Hf O Hf Hf O O Hf O Hf O Hf O Hf O O Hf O O O Hf O Hf O O O O O O O O O O Hf O O O O O O O O O O O Hf Hf Hf O Hf O O Hf O O O O Hf O Hf O Hf O O O In O Al Al O O O O O O O In Al O O O In In O Al", "tags": "01010000100110100100010101110100001000111101111011010101101111101001001111221122122112121211222211111221222112212122211112221221111212111222212111111111111111111111", "positions_angstrom": [[2.121, 7.28, 5.326], [6.634, 9.021, 9.972], [10.264, 1.556, 8.061], [6.646, 3.206, 13.352], [2.691, 8.242, 7.816], [8.355, 8.876, 6.881], [4.831, 10.38, 6.21], [0.05, 10.174, 6.101], [5.754, 4.72, 11.288], [6.27, 8.581, 8.449], [0.687, 0.964, 6.838], [10.352, 0.631, 16.872], [1.387, 2.63, 10.068], [10.127, 7.461, 5.698], [9.67, 10.091, 17.978], [0.096, 8.623, 8.113], [5.405, 4.219, 6.476], [4.659, 5.207, 10.168], [1.073, 3.748, 7.666], [0.381, 2.865, 8.821], [3.674, 9.359, 5.632], [9.099, 4.126, 10.87], [3.021, 3.514, 5.803], [9.296, 8.204, 11.716], [0.8, 4.905, 5.342], [4.501, 5.558, 18.761], [3.762, 4.809, 17.542], [0.242, 4.339, 15.885], [0.868, 6.426, 5.91], [6.326, 3.816, 16.571], [1.425, 3.586, 6.091], [3.498, 0.993, 8.433], [4.831, 1.484, 5.736], [4.603, 10.494, 7.803], [5.571, 1.954, 11.261], [6.742, 6.724, 6.719], [9.913, 8.779, 6.651], [4.023, 2.496, 8.035], [3.448, 0.859, 10.014], [1.6, 5.167, 11.166], [8.008, 9.876, 10.194], [8.711, 5.712, 10.87], [6.857, 8.356, 6.963], [3.626, 3.949, 10.232], [2.002, 7.511, 12.467], [9.704, 3.789, 9.418], [7.639, 6.706, 13.137], [1.055, 6.288, 7.529], [2.247, 6.662, 11.13], [8.172, 7.009, 11.63], [1.317, 7.613, 8.419], [8.83, 9.803, 11.634], [0.813, 2.128, 5.688], [9.941, 0.415, 11.826], [2.126, 0.716, 7.58], [3.869, 0.499, 12.53], [2.263, 2.972, 12.473], [6.137, 9.443, 5.967], [7.783, 3.175, 10.943], [1.441, 7.432, 9.978], [4.591, 0.649, 11.144], [9.994, 3.797, 12.14], [3.835, 6.502, 10.726], [5.452, 5.758, 7.09], [6.381, 3.272, 11.697], [3.242, 7.932, 6.298], [4.287, 6.706, 6.483], [5.43, 9.84, 10.672], [4.372, 2.923, 6.492], [5.309, 5.519, 8.696], [2.222, 3.675, 10.99], [6.838, 7.662, 10.896], [3.384, 2.36, 18.428], [2.32, 8.299, 19.565], [2.56, 3.262, 21.652], [4.31, 4.676, 22.138], [2.116, 3.894, 18.934], [9.72, 2.417, 19.726], [4.31, 9.923, 22.152], [6.064, 5.788, 21.858], [6.066, 7.806, 19.592], [9.559, 3.258, 21.656], [0.81, 4.673, 22.138], [1.492, 9.348, 16.13], [10.44, 5.884, 15.449], [2.56, 0.536, 21.856], [6.447, 10.126, 16.63], [4.309, 8.549, 23.624], [7.861, 4.645, 17.739], [7.806, 3.3, 23.611], [9.555, 6.439, 19.805], [5.076, 0.985, 17.052], [9.561, 2.007, 23.24], [2.559, 8.51, 21.668], [4.307, 3.304, 23.609], [0.811, 9.921, 22.152], [7.621, 9.873, 12.815], [5.38, 6.466, 14.468], [9.316, 6.144, 17.868], [9.0, 7.59, 16.363], [3.871, 3.017, 14.993], [7.812, 4.674, 22.142], [0.81, 6.108, 23.669], [5.894, 9.001, 18.169], [4.311, 0.865, 23.668], [6.057, 3.263, 21.654], [6.058, 8.511, 21.668], [7.979, 7.656, 19.791], [8.254, 4.744, 19.874], [0.811, 0.864, 23.67], [0.813, 3.302, 23.609], [2.53, 0.002, 14.972], [2.56, 7.255, 23.248], [0.999, 3.477, 14.717], [7.816, 6.107, 23.672], [9.56, 0.53, 21.861], [6.062, 0.536, 21.858], [4.017, 7.091, 19.186], [7.585, 1.193, 16.09], [5.682, 10.348, 14.6], [4.041, 9.86, 20.08], [9.562, 5.786, 21.854], [9.558, 8.507, 21.667], [4.31, 6.109, 23.668], [4.574, 2.849, 16.773], [7.809, 9.921, 22.154], [6.061, 2.011, 23.239], [8.694, 2.782, 18.122], [2.718, 0.64, 19.267], [1.21, 9.94, 20.066], [1.106, 4.188, 17.253], [2.561, 2.012, 23.238], [3.961, 4.638, 19.98], [2.559, 5.788, 21.853], [9.258, 3.69, 16.031], [7.246, 8.455, 15.454], [6.365, 8.266, 13.758], [7.811, 0.862, 23.674], [9.562, 7.254, 23.248], [0.81, 8.549, 23.624], [6.062, 7.257, 23.249], [0.499, 4.466, 20.024], [7.806, 8.548, 23.625], [9.367, 1.556, 14.402], [7.356, 1.163, 13.972], [10.351, 8.46, 15.096], [2.618, 3.769, 14.073], [3.695, 6.962, 14.372], [0.967, 6.991, 19.768], [2.767, 5.506, 14.002], [6.101, 5.854, 18.624], [1.124, 2.065, 19.353], [9.285, 0.452, 19.288], [0.088, 8.724, 17.764], [7.764, 5.953, 16.073], [0.942, 6.915, 14.057], [3.951, 10.197, 14.026], [8.332, 9.393, 17.362], [2.479, 7.72, 15.474], [2.552, 9.684, 17.887], [6.69, 4.915, 14.684], [0.168, 2.061, 12.93], [4.329, 8.483, 13.642], [9.198, 1.886, 16.213]]}, "structure_after_r2SCAN": {"cell_angstrom": [10.5, 10.5, 29.0], "elements": "O Si O O O O Si O O O Si O O O Si O O Si O Si O Si O O O Si O Si Si O Si Si O O O O Si O O O O O Si O O O O O Si Si Si Si O O O O O O O O Si O O Si Si Si O O Si O Si O O Hf O Hf Hf Hf Hf O Hf O Hf Hf O O Hf O Hf O Hf O Hf O O Hf O O O Hf O Hf O O O O O O O O O O Hf O O O O O O O O O O O Hf Hf Hf O Hf O O Hf O O O O Hf O Hf O Hf O O O In O Al Al O O O O O O O In Al O O O In In O Al", "tags": "01010000100110100100010101110100001000111101111011010101101111101001001111221122122112121211222211111221222112212122211112221221111212111222212111111111111111111111", "positions_angstrom": [[2.121, 7.28, 5.326], [6.629, 9.026, 9.964], [10.264, 1.556, 8.061], [6.579, 3.007, 13.321], [2.691, 8.242, 7.816], [8.355, 8.876, 6.881], [4.831, 10.38, 6.21], [0.05, 10.174, 6.101], [5.78, 4.646, 11.269], [6.27, 8.581, 8.449], [0.687, 0.964, 6.838], [10.311, 0.144, 16.717], [1.397, 2.582, 10.034], [10.127, 7.461, 5.698], [9.658, 9.576, 17.832], [0.096, 8.623, 8.113], [5.405, 4.219, 6.476], [4.683, 5.142, 10.16], [1.073, 3.748, 7.666], [0.381, 2.865, 8.821], [3.674, 9.359, 5.632], [9.1, 4.127, 10.867], [3.021, 3.514, 5.803], [9.408, 8.214, 11.435], [0.8, 4.905, 5.342], [4.312, 5.118, 18.72], [3.665, 4.25, 17.525], [0.267, 3.927, 15.965], [0.868, 6.426, 5.91], [6.225, 3.386, 16.649], [1.425, 3.586, 6.091], [3.498, 0.993, 8.433], [4.831, 1.484, 5.736], [4.603, 10.494, 7.803], [5.581, 1.907, 11.137], [6.742, 6.724, 6.719], [9.913, 8.779, 6.651], [4.023, 2.496, 8.035], [3.43, 0.82, 10.006], [1.592, 5.103, 11.068], [7.987, 9.911, 10.098], [8.729, 5.703, 10.726], [6.857, 8.356, 6.963], [3.649, 3.887, 10.226], [2.119, 7.239, 12.566], [9.7, 3.753, 9.422], [7.88, 6.724, 13.03], [1.055, 6.288, 7.529], [2.27, 6.581, 11.097], [8.292, 7.018, 11.512], [1.317, 7.613, 8.419], [8.887, 9.789, 11.484], [0.813, 2.128, 5.688], [9.979, 0.427, 11.657], [2.126, 0.716, 7.58], [3.89, 0.499, 12.533], [2.245, 2.869, 12.412], [6.137, 9.443, 5.967], [7.819, 3.131, 10.971], [1.488, 7.441, 9.992], [4.581, 0.616, 11.126], [10.001, 3.821, 12.151], [3.862, 6.431, 10.73], [5.452, 5.758, 7.09], [6.39, 3.188, 11.673], [3.242, 7.932, 6.298], [4.287, 6.706, 6.483], [5.409, 9.791, 10.683], [4.372, 2.923, 6.492], [5.309, 5.519, 8.696], [2.233, 3.615, 10.959], [6.868, 7.676, 10.915], [3.471, 1.739, 18.466], [1.809, 7.639, 19.366], [2.352, 2.58, 21.585], [4.102, 3.994, 22.071], [2.105, 3.218, 18.968], [9.748, 1.789, 19.684], [4.102, 9.242, 22.084], [5.856, 5.106, 21.79], [5.582, 7.627, 19.376], [9.35, 2.577, 21.589], [0.602, 3.992, 22.071], [1.491, 9.006, 15.964], [10.449, 5.492, 15.588], [2.351, -0.146, 21.788], [6.464, 9.702, 16.418], [4.1, 7.868, 23.556], [7.764, 4.255, 17.78], [7.598, 2.619, 23.543], [8.965, 6.318, 19.91], [5.035, 0.536, 16.735], [9.352, 1.326, 23.173], [2.351, 7.828, 21.601], [4.098, 2.622, 23.542], [0.603, 9.24, 22.084], [7.726, 9.764, 12.698], [5.286, 6.23, 14.041], [8.951, 5.966, 17.933], [8.856, 7.092, 16.174], [3.994, 2.833, 14.886], [7.604, 3.992, 22.074], [0.601, 5.426, 23.602], [5.655, 8.504, 17.729], [4.102, 0.183, 23.601], [5.849, 2.582, 21.587], [5.849, 7.83, 21.601], [7.542, 7.71, 19.752], [7.896, 4.576, 19.866], [0.602, 0.182, 23.602], [0.604, 2.621, 23.541], [2.544, -0.268, 14.9], [2.352, 6.573, 23.18], [1.03, 3.145, 14.734], [7.607, 5.426, 23.604], [9.352, -0.151, 21.793], [5.854, -0.145, 21.79], [3.621, 6.594, 19.045], [7.626, 0.817, 16.019], [5.746, 10.069, 14.397], [4.082, 9.157, 19.969], [9.353, 5.104, 21.786], [9.35, 7.826, 21.599], [4.102, 5.428, 23.6], [4.496, 2.387, 16.74], [7.6, 9.24, 22.086], [5.852, 1.33, 23.171], [8.59, 2.436, 18.297], [2.703, -0.002, 19.195], [1.082, 9.342, 20.006], [1.131, 3.705, 17.299], [2.353, 1.331, 23.17], [3.851, 4.13, 19.933], [2.35, 5.107, 21.786], [9.303, 3.259, 16.161], [7.164, 8.054, 15.255], [6.382, 8.065, 13.485], [7.602, 0.181, 23.606], [9.353, 6.573, 23.18], [0.602, 7.868, 23.556], [5.854, 6.575, 23.182], [0.439, 3.634, 20.013], [7.597, 7.866, 23.557], [9.348, 1.359, 14.274], [7.328, 0.979, 13.896], [10.307, 8.044, 15.01], [2.634, 3.507, 14.056], [3.581, 6.817, 13.937], [0.482, 6.396, 19.826], [2.71, 5.226, 13.928], [5.852, 5.602, 18.562], [1.129, 1.364, 19.146], [9.263, -0.107, 19.141], [0.153, 8.253, 17.71], [7.654, 5.454, 15.939], [0.893, 6.478, 14.064], [3.971, 10.011, 13.924], [8.322, 8.884, 17.204], [2.496, 7.453, 15.268], [2.484, 9.201, 17.762], [6.199, 4.553, 14.802], [0.141, 2.01, 12.845], [4.332, 8.346, 13.383], [9.237, 1.464, 16.077]]}, "run_times": ["melt and quench of 2 cells with the learned potential PET-MAD, 64 runs (164 atoms): 1,983 to 5,738 s each on 4 vCPUs (AMD EPYC, Intel Xeon).", "r²SCAN relaxation, 128 runs (164 atoms): 97 to 1,461 s each on 16 vCPUs (AMD EPYC, Intel Xeon).", "HSE06 single point, 4 runs (164 atoms): 412 to 609 s each on 16 vCPUs (AMD EPYC)."]}